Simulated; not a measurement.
{"property": "binding of a point defect to a dislocation", "host": "AlSb", "host_structure": "zinc-blende", "dislocation": "90° Shockley partial", "burgers_vector": "1/6⟨112⟩, 2.52 Å long", "line": "⟨110⟩", "glide_plane": "{111}", "core": "Sb core", "form": "glide set, with the double-period reconstruction", "defect": "Ga in place of Sb", "series": ["Substitutes for Sb, and its vacancy, at the 90° Shockley partial (Sb core; double period) in AlSb, by defect", "Ga in place of Sb at the dislocations of AlSb, by dislocation"], "definition": "The defect's energy in the perfect crystal less that at its best place found at the core, each over the same cell without it, so that a positive value means attraction. The defect is defined by the atoms added and removed, and may take any shape. The main value has the Fermi level 40% of the way up each method's own gap, which is about as near to the middle as the clean cores stay neutral in both r²SCAN and HSE06, and on each side the charge that HSE06 makes stable there, among those found. The cores' own bands keep their filling.", "cell": "A periodic cell of 576 atoms, 17.5 Å long along the line, has two straight dislocations of opposite sign, joined by a ribbon of intrinsic stacking fault. Each lies 21 Å from the nearest other, and the cell was strained to cancel its mean stress, except along the line. The two cores are chemically unlike, and can carry opposite charges, which shifts each one's electrostatic potential. One dislocation takes the defect.", "method": "Plane-wave PAW DFT in our DFT code, at 0 K, with no vibrations or spin–orbit coupling. Every run has a cutoff of 330 eV (the middle of its fade, and below the program's default for many elements), with our DFT code's larger frozen core for Sb, and Gaussian smearing of 0.01 eV. r²SCAN relaxed the structures, at its own lattice. The values in HSE06 and a dielectric-dependent r²SCAN hybrid (9.7% exact exchange, which is 1/ε∞ in r²SCAN) are single points on those. Each supercell's energy follows our DFT code's search for lower electronic states, magnetic ones included. The reference is a perfect supercell of 576 atoms with the same length along the line. Forces are under 0.02 eV/Å, at the k-point (¼, ¼, ¼). Charged cells have Kumagai and Oba's correction, with r²SCAN's static permittivity (a mean of 11.6), and the two cells are aligned by the potential at the atoms farthest from the cores. A charge counts only where our own test finds its carriers bound to the defect, and not spread through the cell or along a core. A carrier that only a hybrid's own relaxation would trap is missed.", "search": "At the core the learned potential PET-MAD made 64 relaxations, from unlike sites and from random leaps. At each charge of the main search another learned potential relaxed 44 starts. DFT relaxed 28 structures: the lowest of those and some sites picked for their strain or bonding, and at other charges its own lowest and some with a bond opened. The perfect crystal was searched likewise, with 10 in DFT.", "known_errors": "This kind of calculation missed its small check against measurements. In Si, r²SCAN binds neutral O 44% and neutral B 90% more strongly than measured, and neutral Au 53% more weakly, though measurements average over sites. A weaker check of sites, mostly against images of nitride alloys, passed with 9 of 10: in eight cases in GaN, AlN and diamond (four from one experiment) r²SCAN puts the solute on the observed side of the core, as its size alone would, and in GaN it picks the dislocation that gathers more Al, but not the one that gathers more Mg. Binding energies in other hosts, and the charge levels, are unchecked. In 15 repeats, a cell with 1.8 times the atoms changed r²SCAN's binding by 0.025 eV (3%) on average, and by up to 0.08 eV (20%) for a charged dopant in GaAs. In 5, a longer line changed it by 0.016 eV (1%) on average. In 29 random cases, two searches from different seeds, one twice as wide and neither with exchanges of atoms, gave main values within 0.05 eV in 25. For a vacancy and an interstitial in SiC they differed by 0.6 and 0.7 eV (19 and 66%). In 6 cases the energy at some charge differed by over 0.1 eV, so the other charges and the levels are less sure. On 67 bindings in 14 semiconductors, r²SCAN in VASP differed by 0.024 eV (2%) on average, and at most by 0.18 eV (43%), for Cu in InP. That leaves out five in which VASP ended in another spin state, and those in which it gave no value. In 58 tests of r²SCAN, PBEsol and RPBE on small cells, these settings gave forces within 0.5% of those at 600 eV with the default cores.", "doubts": ["A charged defect's binding here includes the electrostatic potential of a charged line, which depends on the distance to the other core, and in a real crystal on its screening."], "charge": {"at_the_core": -2, "in_the_perfect_crystal": -1}, "binding_energy_eV": {"r²SCAN": 1.63, "HSE06": 1.65, "dielectric-dependent r²SCAN hybrid": 1.65}, "agreement": "All find attraction. They span 0.02 eV, or 1% of their mean size.", "by_charge": {"+2": {"r²SCAN at the core": "leaves holes in a band", "r²SCAN in the perfect crystal": "leaves holes in a band"}, "+1": {"r²SCAN at the core": "not calculated", "r²SCAN in the perfect crystal": "4 Al at 2.59–2.62 Å, 3.0 μB"}, "0": {"r²SCAN at the core": "4 Al at 2.44–2.63 Å, 0.0 μB, and metastable, as freeing carriers to a band gains 0.34 eV", "r²SCAN in the perfect crystal": "4 Al at 2.46–2.64 Å, 0.0 μB"}, "−1": {"r²SCAN at the core": "4 Al at 2.42–2.50 Å, 1.0 μB, and metastable, as freeing carriers to a band gains 0.58 eV", "r²SCAN in the perfect crystal": "4 Al at 2.46–2.56 Å, 1.0 μB"}, "−2": {"r²SCAN at the core": "3 Al + 1 Sb at 2.44–2.82 Å, 0.0 μB", "r²SCAN in the perfect crystal": "4 Al at 2.44 Å, 0.0 μB", "binding_eV": {"r²SCAN": 1.61, "HSE06": 1.66}}, "−3": {"r²SCAN at the core": "3 Al + 1 Sb at 2.43–2.86 Å, 1.0 μB, but not stable while the clean core is neutral, so the core itself may hold these carriers", "r²SCAN in the perfect crystal": "not calculated"}}, "charge_levels": {"about": "Transitions between the charges that count, in eV above the perfect crystal's valence edge, so with no shallow, hydrogen-like ones. HSE06 has only the charges that r²SCAN makes stable, or nearly so, in or near its gap, at the core or in the crystal. The core's are given only within the window in which the clean core stays neutral, as judged by the clean array's bands and by opening a bond to trap two carriers. Here it's narrowed by a deeper trap, which separate runs found by relaxing a guest's charged form without the guest.", "r²SCAN": {"crystal's_gap": 1.52, "in_the_perfect_crystal": {"+1/0": 0.06, "0/−1": 0.18, "−1/−2": 0.58}, "window": [0.31, 0.63], "at_the_core": "none found", "binding_eV_with_the_Fermi_level_at_the_window's_ends": [1.34, 1.61]}, "HSE06": {"crystal's_gap": 1.79, "in_the_perfect_crystal": {"+1/0": 0.15, "0/−1": 0.32, "−1/−2": 0.73}, "window": [0.31, 0.85], "at_the_core": "none found", "binding_eV_with_the_Fermi_level_at_the_window's_ends": [1.23, 1.66]}}, "structures_in_r²SCAN": {"about": "Of the main states. Atoms are given in Å from the guest, with z along the line, and at the core y normal to {111}. The crystal's nearest neighbours are 2.68 Å apart. A Löwdin charge depends on its basis, and suits only a comparison of the two places.", "clean_core": {"period_ang": 8.74, "in_8.74_ang_of_line": {"rings_of_3_4_5_or_7_atoms": {"5": 4, "7": 8}, "atoms_without_their_four_usual_neighbours": {"Sb bonded to 3 Al and 1 Sb": 4}}, "shortest_and_longest_bonds_ang": {"Al–Sb": [2.61, 2.79], "Sb–Sb": [2.9, 2.9]}, "least_and_greatest_bond_angle_deg": [95, 133]}, "at_the_core": {"ang_from_the_core's_middle": 0.8, "side": "the extra half-plane's (compressed)", "clean_site's_Voronoi_volume_percent_over_the_crystal's": 5.4, "clean_site's_neighbours": {"Al": 3, "Sb": 1}, "electron's_potential_energy_at_the_clean_site_over_the_far_atoms'_eV": -0.82, "nearest_atoms": "3 Al + 1 Sb at 2.44–2.82 Å", "ang_off_its_site": 0.11, "host_atoms_that_moved_over_0.3_bonds": 0, "Lowdin_charge_e": -0.43, "moment_added_to_the_cell_muB": 0.0, "charge_correction_eV": 0.22, "atoms": ["Ga 0.00 0.00 0.00", "Al 1.24 1.10 1.79", "Al 0.39 -2.41 -0.51", "Al -0.24 1.11 -2.24", "Sb -2.54 0.07 1.24", "Sb -2.71 0.19 -2.95", "Sb 3.78 0.19 1.39", "Sb -1.98 -3.55 -0.72", "Sb 0.63 3.76 1.59", "Al -3.93 1.09 -0.76", "Sb 1.67 -3.49 1.57", "Al -3.13 -2.50 1.42", "Sb 1.09 0.06 -4.33", "Sb 1.15 0.05 4.32", "Al 0.62 -2.57 3.82", "Sb 0.44 3.72 -2.80", "Sb 1.66 -3.51 -2.64", "Al -0.79 4.61 -0.60"]}, "in_the_perfect_crystal": {"nearest_atoms": "4 Al at 2.46–2.56 Å", "ang_off_its_site": 0.13, "host_atoms_that_moved_over_0.3_bonds": 0, "Lowdin_charge_e": -0.52, "moment_added_to_the_cell_muB": 1.0, "guest's_Hirshfeld_moment_muB": 0.25, "charge_correction_eV": 0.06, "atoms": ["Ga 0.00 0.00 0.00", "Al -1.24 0.78 1.97", "Al 2.32 0.80 -0.11", "Al -0.13 -2.52 -0.22", "Al -1.23 0.64 -2.15", "Sb 1.16 -3.53 1.99", "Sb -1.28 3.38 -2.23", "Sb 3.72 -0.03 2.06", "Sb -0.07 -0.03 4.27", "Sb -1.31 3.48 2.12", "Sb 2.49 3.49 -0.08", "Sb -3.82 -0.04 2.11", "Sb 3.73 -0.04 -2.25", "Sb 1.20 -3.61 -2.29", "Sb -3.82 -0.08 -2.27", "Sb -2.58 -3.62 -0.11", "Sb -0.05 -0.08 -4.45"]}}, "run_times": ["r²SCAN relaxation of the host alone in the dipole's cell, with a search for lower electronic states, in our DFT code (576 atoms): 659 s on 32 vCPUs (AMD EPYC).", "a search of a defect's sites and shapes, with the learned potential PET-MAD, 2 runs (576 atoms): 144 to 226 s each on 16 vCPUs (AMD EPYC 9755, Intel Xeon).", "r²SCAN relaxation of the defect in the dipole's cell, with a search for lower electronic states, in our DFT code, 28 runs (576 atoms): 38 to 553 s each on one H100.", "relaxations with a learned potential, and not DFT, 10 runs (576 atoms): 3 to 8 s each on one shared H100.", "r²SCAN relaxation of the host after the guest has left, in the dipole's cell, with a search for lower electronic states, in our DFT code (576 atoms): 39 s on one H100.", "HSE06 single point of the defect in the dipole's cell, with a search for lower electronic states, in our DFT code, 3 runs (576 atoms): 66 to 76 s each on one H100.", "HSE06 single point of the host alone in the dipole's cell, with a search for lower electronic states, in our DFT code (576 atoms): 63 s on one H100.", "r²SCAN relaxation of carriers that the clean core traps, in the dipole's cell, with a search for lower electronic states, in our DFT code, 2 runs (576 atoms): 58 to 95 s each on one H100.", "HSE06 single point of carriers that the clean core traps, in the dipole's cell, with a search for lower electronic states, in our DFT code (576 atoms): 68 s on one H100.", "dielectric-dependent r²SCAN hybrid single point of the defect in the dipole's cell, with a search for lower electronic states, in our DFT code (576 atoms): 108 s on one H100.", "dielectric-dependent r²SCAN hybrid single point of the host alone in the dipole's cell, with a search for lower electronic states, in our DFT code (576 atoms): 90 s on one H100.", "r²SCAN relaxation of the host alone in the perfect supercell, with a search for lower electronic states, in our DFT code (576 atoms): 31 s on one H100.", "r²SCAN relaxation of the defect in the perfect supercell, with a search for lower electronic states, in our DFT code, 10 runs (576 atoms): 37 to 130 s each on one H100.", "HSE06 single point of the defect in the perfect supercell, with a search for lower electronic states, in our DFT code, 4 runs (576 atoms): 65 to 78 s each on one H100.", "HSE06 single point of the host alone in the perfect supercell, with a search for lower electronic states, in our DFT code (576 atoms): 67 s on one H100.", "dielectric-dependent r²SCAN hybrid single point of the defect in the perfect supercell, with a search for lower electronic states, in our DFT code (576 atoms): 116 s on one H100.", "dielectric-dependent r²SCAN hybrid single point of the host alone in the perfect supercell, with a search for lower electronic states, in our DFT code (576 atoms): 93 s on one H100."]}